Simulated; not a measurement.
{"formula": "Fe5O7", "space_group": "Cm", "property": "core-level shift in X-ray photoemission", "of": {"line": "Fe 2p", "reference": "LaFePO, in space group 129"}, "method": {"name": "r²SCAN without a U or spin–orbit coupling, with a core electron lifted to the Fermi level on one atom in a supercell of 60 atoms, and the valence electrons relaxed (ΔSCF). Our own script subtracts the reference crystal's result", "program": "VASP 6.6.1", "known_error": "Our only tests on magnets were ten lines of Fe, Co, Ni, NiO, Co₃Sn₂S₂, CuBi₂O₄ and VN (to which r²SCAN gives moments), of which divalent Cu's lay 1.5 eV below the measured one, and the others from 0.7 below to 0.4 above, while in ionic oxides without moments most lines were about 1 eV too high."}, "notes": ["A positive shift is a higher binding energy than the reference's. The initial-state part is from the level's depth in the ground state, and the screening part is positive where the hole is screened less well than in the reference. Satellites, vibrations and surfaces are left out.", "The level's depth is from the crystal's own cell, and the screening part from two runs of the supercell with the same settings, with the hole and without. There the hole's atom is a species of its own, and the others may have softer PAW files.", "The reference was calculated at its structure as relaxed in r²SCAN.", "The remaining notes are on the crystal's structure and ground state.", "In our tests on oxides, the gap in r²SCAN with a U missed measured ones by 0.5 eV on average, and was about as often too wide as too narrow.", "r²SCAN+U can choose the wrong magnetic order, or give one to a crystal that really has none.", "With a U, an order of the d orbitals can distort a crystal far more than it really does."], "caution": "Some of these results are doubtful; see the notes after them.", "structure": {"cell": {"a": 9.618, "b": 2.882, "c": 8.766, "beta": 105.07}, "sites": [["Fe", "2a", 0, 0, 0], ["Fe", "2a", 0.1067, 0, 0.4027], ["Fe", "2a", 0.217, 0, 0.826], ["Fe", "2a", 0.4116, 0, 0.5965], ["Fe", "2a", 0.8072, 0, 0.222], ["O", "2a", 0.0619, 0, 0.6267], ["O", "2a", 0.1435, 0, 0.1956], ["O", "2a", 0.369, 0, 0.0423], ["O", "2a", 0.4572, 0, 0.3697], ["O", "2a", 0.6068, 0, 0.9084], ["O", "2a", 0.7631, 0, 0.4692], ["O", "2a", 0.844, 0, 0.7706]], "relaxed_in": "r²SCAN+U (U = 2.5 eV on Fe)", "starting_structure": "a calculated one from the Materials Project"}, "values": {"binding_energy_shift_eV": null, "counted_from": "the Fermi level", "reference_counted_from": "the Fermi level"}, "ground_state": {"method": "r²SCAN+U", "program": "our DFT code", "energy_above_hull_meV_per_atom": 126, "magnetic_order": "ferrimagnetic"}, "notes_on_the_results": {"notes": ["A magnetic oxide or halide that has no gap here may be a false metal, whose orbitals can rearrange throughout the supercell once the hole lowers the symmetry, and so make the hole too cheap. In a cell of 24 atoms a hole's cost differs by 0.45 eV, for that reason or another, so these numbers aren't counted as this crystal's values.", "These are the figures that aren't counted. Fe1: 708.02 eV, which is 1.22 higher than in LaFePO: +2.15 from the level's depth in the ground state, and −0.93 from the screening of the hole. Fe2: 708.39 eV, which is 1.59 higher than in LaFePO: +2.12 from the level's depth in the ground state, and −0.53 from the screening of the hole. Fe3: 708.00 eV, which is 1.20 higher than in LaFePO: +2.14 from the level's depth in the ground state, and −0.94 from the screening of the hole. Fe4: 708.11 eV, which is 1.31 higher than in LaFePO: +2.59 from the level's depth in the ground state, and −1.28 from the screening of the hole. Fe5: 707.54 eV, which is 0.74 higher than in LaFePO: +1.70 from the level's depth in the ground state, and −0.96 from the screening of the hole. Their mean over the atoms is 708.01 eV, which is 1.21 higher than in LaFePO: +2.14 from the level's depth in the ground state, and −0.93 from the screening of the hole.", "The spins were started in the crystal's ferrimagnetic order, but without its U. The reference, LaFePO, is calculated with no moments allowed, so any shift includes what the moments themselves do. The calculated moment on Fe, if it is real, would split the line into a multiplet. That is left out, since the level is averaged over both spins, so a spectrum's tallest peak may lie elsewhere. The hole changes its atom's valence moment from 3.7 to 2.4 μB at Fe1, from 3.7 to 2.5 μB at Fe2, from 3.8 to 2.4 μB at Fe3, from 3.8 to 2.4 μB at Fe4 and from 3.7 to 2.5 μB at Fe5. A real line then has satellites, and this is the energy of its best screened part.", "Its ground state has a gap, but any that it has in VASP's r²SCAN is too narrow to be told from none on this mesh, so it is treated as a metal.", "The remaining notes are on the crystal's structure and ground state.", "The crystal's relaxation began in space group C2/m with 12 atoms in the primitive cell, and didn't keep that symmetry."]}, "run_times": {"this_property": ["VASP, r²SCAN ground state with its core levels, 2 runs: 13 min (8 atoms, 648 k-points) and 41 min (12 atoms, 960 k-points, spin-polarised) on 16 vCPUs (AMD EPYC).", "VASP, r²SCAN ΔSCF core-level binding energy from a ground state and a core-hole run, 11 runs: from 20 min (24 atoms, 108 k-points, spin-polarised) to 2.4 h (60 atoms, 45 k-points, spin-polarised) on 16 vCPUs, summing to 12 h.", "Together these used 200 vCPU-hours.", "Its runs, timed or not, include those on its reference."]}}